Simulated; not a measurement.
{"conductor": "Mo (bcc)", "grain_boundary": "asymmetric 61.9° boundary (1 -5 5)/(-7 -1 1) (Σ17)", "guest": "C", "series": ["One C atom in each repeat of the asymmetric 61.9° boundary (1 -5 5)/(-7 -1 1) (Σ17) of Mo (bcc)"], "method_of_the_energies": "Plane-wave PAW DFT in our DFT code, at 0 K, without vibrations or spin–orbit coupling. The periodic cell has 276 atoms, and two boundaries about 15 Å apart, which an inversion makes alike. r²SCAN relaxed its atoms (to 0.015 eV/Å, on a coarser mesh, and without the program's test for saddles) and its third vector. The energies are single points on a mesh of 14 k-points in the whole zone, in a single layer along the normal, with a Gaussian smearing of 0.15 eV extrapolated to none, and with the search for lower electronic states on. Those in PBEsol and RPBE are on r²SCAN's structures, scaled evenly to each method's own bulk volume. The plane waves fade out smoothly around 540 eV in r²SCAN, 510 eV in PBEsol and 510 eV in RPBE. The segregation energy is the cost of moving the guest to the boundary from the perfect crystal, so a negative one favours the boundary. In the perfect crystal the guest has the lowest of 2 forms that r²SCAN relaxed, in holes that a learned potential proposed or in an atom's place. That cell is fixed, and has 144 sites and 64 k-points. Any of the host's atoms that are gained or lost count at the bulk's energy. The clean boundary has the same cutoffs and k-points.", "method_of_the_resistance": "Landauer transmission at zero bias between two semi-infinite perfect crystals, from plane-wave PAW DFT in our DFT code, in r²SCAN, PBEsol and LAK (the meta-GGA of Lebeda, Aschebrock and Kümmel), all on one structure. The junction's potential comes from a slab of 411 atoms, with about 15 Å or more of each crystal, k-points that span 38 Å or more, a Gaussian smearing of 0.1 eV and no search for lower electronic states. Each crystal's potential comes from a bulk run of its own. The plane waves fade out smoothly around 540 eV in r²SCAN, 510 eV in PBEsol and 570 eV in LAK. The conductance per area, G, is averaged over the electrons' energies at 300 K, with the atoms at rest, and is summed over 38 inequivalent k-points in r²SCAN, on a fixed mesh of 12×6. With G₁ and G₂ the perfect crystals' ballistic conductances, the specific resistance is 1/G − (1/G₁ + 1/G₂)/2, a formula that takes the arriving electrons' directions to be randomised. 1 fΩ m² is 10⁻¹⁵ Ω m². The junction is one boundary of the periodic cell, cut midway to the next on each side, and not relaxed again. The program's second, refined self-consistent run was left out.", "structure_found_by": "The clean boundary is the lowest that r²SCAN relaxed after a search on learned potentials. The learned potential PET-MAD relaxed one C atom in each of 236 of the boundary's holes, which gave 64 unlike sites that lie within 4 Å of its plane and beside a disturbed atom. This series takes that potential's three lowest, and others spread evenly over its ranks. This one was number 41 from the lowest, and r²SCAN relaxed it, with no annealing. The guests repeat with the cell.", "tests": "For three lone O and C atoms at such boundaries in Ru and Cu, finer meshes at the boundary changed the segregation energy by at most 0.025 eV (2.5%). A finer sum over k-points, with 15 Å of each crystal in place of 11, changed the added resistance by at most 3% of itself. Thicker grains weren't tested with a guest. Without one, grains about 1.7 times as thick changed the resistance by 7% in MoSi2, by 4% in Cu and by under 2% in seven other conductors. On 15 ordered grain boundaries in 11 conductors, 25 Å of each crystal in the slab changed the resistance by at most 0.5%. As a second code, SIESTA with TBtrans repeated 21 of our smaller general boundaries and faults in PBEsol, on the same structures and by the same formula. Of those, 9 had guests, and all were drawn at random. Our DFT code's whole resistance differed from SIESTA's by a median 0.9%, and by at most 19%.", "lab_check": "We found no usable measurement of what a known amount of an impurity adds to a boundary's resistance. On elemental metals' clean boundaries this method missed its lab check, as in earlier studies, since real polycrystals resisted up to several times as much. These energies haven't been compared with measurements.", "geometry": {"chosen": "At random, from the boundaries with unlike planes on the two sides that fit a small periodic cell, are turned by over 15° and lie over 10° from a symmetric one, leaving out those near Σ3 to Σ11. It stands for a general boundary, but isn't a draw from a real film's.", "lower grain": {"plane": "(1 -5 5)", "along_x": "[0 -1 -1]"}, "upper grain": {"plane": "(-7 -1 1)", "along_x": "[0 -1 -1]"}, "disorientation_deg": 61.9, "that_smallest_equivalent_rotation's_axis_from_the_boundary's_normal_deg": 37, "sigma": 17, "largest_strain_of_either_grain_in_the_plane_percent": 0.0, "r²SCAN_lattice_constants_A": [3.151, 3.151, 3.151]}, "doubts": ["Some of these results are doubtful; see the notes after them."], "guests_per_nm2": 0.71, "segregation_energy_eV": {"r²SCAN": -0.67, "PBEsol": -0.69, "RPBE": -0.63}, "resistance": {"r²SCAN": {"specific_resistance_fOhm_m2": 0.996, "conductance_per_fOhm_m2": 0.5473, "perfect_crystal's_ballistic_conductance_per_fOhm_m2": {"lower grain": 1.17, "upper grain": 1.24}, "percent_of_channels_reflected": {"lower grain": 53.2, "upper grain": 55.8}, "percent_that_must_reflect_for_want_of_a_channel_at_the_same_wavevector_of_this_cell": {"lower grain": 4.0, "upper grain": 9.0}, "change_in_the_resistance_on_every_other_k_point_percent": 0.7}, "PBEsol": {"specific_resistance_fOhm_m2": 0.94, "conductance_per_fOhm_m2": 0.5734, "perfect_crystal's_ballistic_conductance_per_fOhm_m2": {"lower grain": 1.21, "upper grain": 1.28}, "percent_of_channels_reflected": {"lower grain": 52.7, "upper grain": 55.1}, "percent_that_must_reflect_for_want_of_a_channel_at_the_same_wavevector_of_this_cell": {"lower grain": 4.0, "upper grain": 9.0}, "change_in_the_resistance_on_every_other_k_point_percent": 0.7}, "LAK": {"specific_resistance_fOhm_m2": 1.07, "conductance_per_fOhm_m2": 0.5184, "perfect_crystal's_ballistic_conductance_per_fOhm_m2": {"lower grain": 1.13, "upper grain": 1.2}, "percent_of_channels_reflected": {"lower grain": 54.1, "upper grain": 56.8}, "percent_that_must_reflect_for_want_of_a_channel_at_the_same_wavevector_of_this_cell": {"lower grain": 4.0, "upper grain": 10.0}, "change_in_the_resistance_on_every_other_k_point_percent": 1.1}}, "its_range_across_methods_as_percent_of_their_mean": 13.0, "resistivity_that_one_such_boundary_across_a_line_every_10_nm_would_add_uOhm_cm": {"r²SCAN": 9.96, "PBEsol": 9.4, "LAK": 10.7}, "the_clean_boundary": {"r²SCAN_energy_J_m2": 1.98, "specific_resistance_fOhm_m2": {"r²SCAN": 0.952, "PBEsol": 0.899, "LAK": 1.02}}, "added_resistance": {"fOhm_m2": {"r²SCAN": 0.044, "PBEsol": 0.041, "LAK": 0.045}, "as_percent_of_the_clean": {"r²SCAN": 4.6, "PBEsol": 4.6, "LAK": 4.4}, "agreement": "Every method has the resistance rise.", "fOhm_m2_on_every_other_k_point": {"r²SCAN": 0.049, "PBEsol": 0.05, "LAK": 0.043}}, "the_boundary": {"about": "In r²SCAN, against the perfect crystal with as many atoms. An atom is disturbed if its dozen or so nearest neighbours lie, as a root mean square, over 0.27 Å from their places on either side. Those counts, the distances and the holes are of the host's atoms alone. A guest's neighbours reach to 1.25 times its shortest bond to another element, allowing for the atoms' sizes.", "guests": [{"height_over_the_boundary's_plane_A": 3.7, "neighbours_A": [["Mo", 2.0], ["Mo", 2.02], ["Mo", 2.16], ["Mo", 2.16], ["Mo", 2.17], ["Mo", 2.17]], "Voronoi_volume_A3": 9.4, "Bader_charge_e": -1.57}], "the_guest_in_the_bulk": {"sort": "an added atom", "neighbours_A": [["Mo", 1.95], ["Mo", 1.95], ["Mo", 2.18], ["Mo", 2.18], ["Mo", 2.18], ["Mo", 2.18]], "Voronoi_volume_A3": 9.2, "Bader_charge_e": -1.56}, "farthest_that_a_host_atom_moved_A": 0.55, "with_the_guests": {"repeat's_area_A2": 141.8, "excess_volume_A3_per_A2": 0.29, "disturbed_atoms_per_nm2": 30.3, "thickness_of_their_layer_A": 8.0, "change_in_pairs_within_3.8_A_per_nm2": {"Mo–Mo": -14.8}, "shortest_distances_A": {"Mo–Mo": {"here": 2.4, "in_the_bulk": 2.73}}, "roomiest_hole's_distance_to_its_atoms_A": {"here": 2.17, "in_the_bulk": 1.76}}, "clean": {"repeat's_area_A2": 141.8, "excess_volume_A3_per_A2": 0.24, "disturbed_atoms_per_nm2": 29.6, "thickness_of_their_layer_A": 5.2, "change_in_pairs_within_3.8_A_per_nm2": {"Mo–Mo": -5.6}, "shortest_distances_A": {"Mo–Mo": {"here": 2.39, "in_the_bulk": 2.73}}, "roomiest_hole's_distance_to_its_atoms_A": {"here": 2.19, "in_the_bulk": 1.76}}}, "structure": {"repeat_in_the_plane_A": [[8.9117, 0.0, 0.0], [2.2279, 15.9106, 0.0]], "lower_crystal": {"fills_the_heights_below_A": -0.11, "vectors_A": [[-4.4558, 0.0, 0.0], [-2.2279, -15.9106, 0.0], [2.2279, 1.5599, 0.2206]], "atoms_A": [["Mo", 7.798, 7.955, 0.0]]}, "atoms_between_A": [["Mo", 7.797, 7.955, 0.0], ["Mo", 3.342, 7.955, 0.0], ["Mo", 5.569, 9.512, 0.23], ["Mo", 10.025, 9.512, 0.23], ["Mo", 3.342, 11.069, 0.456], ["Mo", 7.798, 11.069, 0.456], ["Mo", 10.025, 12.627, 0.686], ["Mo", 5.569, 12.628, 0.687], ["Mo", 3.341, 14.188, 0.896], ["Mo", 7.796, 14.188, 0.896], ["Mo", 10.026, 15.752, 1.095], ["Mo", 5.57, 15.753, 1.096], ["Mo", 1.115, 1.414, 1.298], ["Mo", 5.571, 1.414, 1.3], ["Mo", 7.799, 2.983, 1.517], ["Mo", 3.341, 2.984, 1.517], ["Mo", 1.114, 4.543, 1.755], ["Mo", 5.569, 4.543, 1.756], ["Mo", 7.798, 6.089, 1.993], ["Mo", 3.342, 6.09, 1.993], ["Mo", 5.57, 7.641, 2.226], ["Mo", 1.113, 7.643, 2.226], ["Mo", 7.797, 9.202, 2.434], ["Mo", 3.343, 9.202, 2.434], ["Mo", 5.57, 10.757, 2.667], ["Mo", 10.026, 10.758, 2.668], ["Mo", 3.341, 12.313, 2.902], ["Mo", 7.797, 12.313, 2.902], ["Mo", 10.025, 13.869, 3.105], ["Mo", 5.569, 13.869, 3.105], ["Mo", 7.798, 15.436, 3.283], ["Mo", 3.342, 15.437, 3.284], ["Mo", 7.799, 1.105, 3.473], ["Mo", 3.342, 1.106, 3.472], ["Mo", 5.569, 2.681, 3.699], ["Mo", 1.113, 2.683, 3.701], ["Mo", 3.342, 4.241, 3.97], ["Mo", 7.797, 4.243, 3.97], ["Mo", 1.115, 5.783, 4.253], ["Mo", 5.57, 5.785, 4.255], ["Mo", 7.795, 7.309, 4.425], ["Mo", 3.344, 7.308, 4.425], ["Mo", 10.025, 8.888, 4.63], ["Mo", 5.569, 8.884, 4.638], ["Mo", 3.343, 10.471, 4.854], ["Mo", 7.795, 10.472, 4.855], ["Mo", 5.57, 12.022, 5.143], ["Mo", 10.026, 12.023, 5.144], ["Mo", 3.342, 13.573, 5.351], ["Mo", 7.798, 13.571, 5.351], ["Mo", 5.57, 15.134, 5.468], ["Mo", 10.025, 15.133, 5.469], ["Mo", 5.57, 0.795, 5.609], ["Mo", 1.115, 0.797, 5.611], ["Mo", 7.799, 2.394, 5.85], ["Mo", 3.339, 2.395, 5.851], ["Mo", 5.569, 3.942, 6.175], ["Mo", 1.113, 3.948, 6.177], ["Mo", 7.795, 5.463, 6.564], ["Mo", 3.344, 5.463, 6.565], ["Mo", 7.797, 8.468, 6.636], ["Mo", 3.34, 8.468, 6.637], ["Mo", 1.114, 6.963, 6.84], ["Mo", 5.569, 6.966, 6.898], ["Mo", 10.024, 10.092, 7.049], ["Mo", 5.568, 10.097, 7.059], ["Mo", 3.338, 11.724, 7.385], ["Mo", 7.798, 11.725, 7.386], ["Mo", 5.568, 13.369, 7.616], ["Mo", 10.025, 13.368, 7.62], ["Mo", 3.343, 14.957, 7.7], ["Mo", 7.799, 14.954, 7.701], ["Mo", 3.342, 0.581, 7.731], ["Mo", 7.799, 0.582, 7.731], ["Mo", 5.569, 1.983, 7.928], ["Mo", 1.112, 1.997, 7.937], ["Mo", 7.83, 3.459, 8.399], ["Mo", 3.307, 3.458, 8.4], ["Mo", 5.57, 4.836, 8.748], ["Mo", 1.113, 4.974, 8.833], ["Mo", 7.805, 9.317, 8.879], ["Mo", 3.33, 9.317, 8.88], ["Mo", 5.567, 11.367, 9.323], ["Mo", 10.024, 11.34, 9.324], ["Mo", 7.858, 6.616, 9.362], ["Mo", 3.275, 6.617, 9.365], ["Mo", 3.337, 13.384, 9.69], ["Mo", 7.797, 13.386, 9.693], ["Mo", 10.024, 15.528, 10.016], ["Mo", 5.561, 15.531, 10.017], ["Mo", 5.567, 8.89, 10.183], ["Mo", 10.021, 8.793, 10.183], ["Mo", 5.564, 2.089, 10.422], ["Mo", 1.108, 2.135, 10.427], ["Mo", 5.566, 6.449, 10.732], ["Mo", 7.801, 11.027, 10.777], ["Mo", 3.332, 11.027, 10.778], ["Mo", 7.794, 4.248, 10.835], ["Mo", 3.337, 4.249, 10.835], ["Mo", 10.023, 13.192, 11.18], ["Mo", 5.565, 13.194, 11.184], ["Mo", 1.108, 6.376, 11.211], ["Mo", 7.793, 15.402, 11.493], ["Mo", 3.339, 15.409, 11.492], ["Mo", 3.331, 8.505, 11.751], ["Mo", 7.796, 8.506, 11.751], ["Mo", 3.344, 1.699, 11.871], ["Mo", 7.787, 1.699, 11.871], ["Mo", 10.021, 10.673, 12.292], ["Mo", 5.564, 10.689, 12.299], ["Mo", 1.108, 3.905, 12.325], ["Mo", 5.564, 3.934, 12.335], ["C", 5.563, 6.065, 12.693], ["Mo", 3.336, 12.89, 12.742], ["Mo", 7.792, 12.889, 12.743], ["Mo", 7.73, 6.053, 12.745], ["Mo", 3.396, 6.053, 12.747], ["Mo", 10.019, 15.094, 13.1], ["Mo", 5.564, 15.096, 13.102], ["Mo", 10.019, 8.186, 13.215], ["Mo", 5.563, 8.15, 13.263], ["Mo", 1.106, 1.366, 13.458], ["Mo", 5.564, 1.358, 13.463], ["Mo", 3.344, 10.366, 13.795], ["Mo", 7.783, 10.366, 13.795], ["Mo", 7.788, 3.533, 13.925], ["Mo", 3.338, 3.533, 13.926], ["Mo", 10.019, 12.578, 14.244], ["Mo", 5.562, 12.569, 14.251], ["Mo", 1.108, 5.708, 14.333], ["Mo", 3.336, 14.781, 14.607], ["Mo", 7.79, 14.778, 14.61], ["Mo", 5.564, 5.67, 14.673], ["Mo", 3.364, 7.892, 14.869], ["Mo", 7.763, 7.892, 14.869], ["Mo", 7.793, 1.057, 14.984], ["Mo", 3.331, 1.059, 14.985], ["Mo", 10.018, 10.091, 15.336], ["Mo", 5.564, 10.065, 15.373]], "upper_crystal": {"fills_the_heights_above_A": 15.404, "vectors_A": [[-4.4558, 0.0, 0.0], [2.228, -15.9106, 0.0], [0.0, -6.8634, 0.2206]], "atoms_A": [["Mo", 10.018, 3.22, 15.514]]}}, "notes_on_the_results": {"doubts": ["Atoms in the middle between the two boundaries lie up to 0.3 Å from the crystal's sites, so the junction is strained where it meets the perfect crystals, and a longer cell may give other values."]}, "run_times": ["relaxations of the guest in the boundary's holes, on the learned potential PET-MAD (276 atoms): 511 s on 32 vCPUs (Intel Xeon).", "r²SCAN relaxation of the boundary with its guest, in our DFT code (276 atoms): 28 s on one H200.", "r²SCAN single points of the grains' perfect crystals, in our DFT code (1 atoms): 9 s on one H200.", "r²SCAN relaxation of the clean boundary, in our DFT code (274 atoms): 12 s on one H200.", "relaxations of the guest in the perfect crystal's holes, on the learned potential PET-MAD (145 atoms): 44 s on 32 vCPUs (AMD EPYC).", "r²SCAN relaxation of the guest in the perfect crystal, in our DFT code, 2 runs (144 to 145 atoms): 14 to 24 s each on one H200.", "r²SCAN single point of the perfect supercell, in our DFT code, 2 runs (144 atoms): 8 to 79 s each on one H200.", "r²SCAN single point of the guest in the perfect crystal, in our DFT code (145 atoms): 89 s on one H200.", "PBEsol relaxation of the bulk, in our DFT code (1 atoms): 7 s on 16 vCPUs (AMD EPYC).", "PBEsol single point of the guest in the perfect crystal, in our DFT code (145 atoms): 55 s on one H200.", "PBEsol single point of the perfect supercell, in our DFT code (144 atoms): 38 s on one H200.", "RPBE relaxation of the bulk, in our DFT code (1 atoms): 9 s on 16 vCPUs (AMD EPYC).", "RPBE single point of the guest in the perfect crystal, in our DFT code (145 atoms): 60 s on one H100.", "RPBE single point of the perfect supercell, in our DFT code (144 atoms): 38 s on one H200.", "r²SCAN single point of the bicrystal with its guests, in our DFT code (276 atoms): 166 s on one H200.", "r²SCAN single points of the grains' perfect crystals, in our DFT code (1 atoms): 15 s on one H100.", "PBEsol single point of the bicrystal with its guests, in our DFT code (276 atoms): 79 s on one H200.", "PBEsol single points of the grains' perfect crystals, in our DFT code (1 atoms): 26 s on one H200.", "RPBE single point of the bicrystal with its guests, in our DFT code (276 atoms): 82 s on one H200.", "RPBE single points of the grains' perfect crystals, in our DFT code (1 atoms): 10 s on one H200.", "r²SCAN single point of the bicrystal, in our DFT code (274 atoms): 152 s on one H200.", "PBEsol single point of the bicrystal, in our DFT code (274 atoms): 77 s on one H200.", "RPBE single point of the bicrystal, in our DFT code (274 atoms): 82 s on one H200.", "r²SCAN transmission in our DFT code, 2 runs (410 to 411 atoms): 489 to 498 s each on one H200.", "PBEsol transmission in our DFT code, 2 runs (410 to 411 atoms): 430 s each on one H200.", "LAK transmission in our DFT code, 2 runs (410 to 411 atoms): 513 to 535 s each on one H200.", "r²SCAN relaxation of the boundary with its guests taken out again, in our DFT code (274 atoms): 23 s on one H200."]}